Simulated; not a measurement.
{"formula": "Au8Ga2Ge", "space_group": "C2/m", "property": "optical response and colour of a metal", "method": {"name": "r²SCAN", "program": "dft", "known_error": "In our tests on 21 metals, its reflectance near 633 nm missed the measured one by 4 percentage points in the median, but by 19 to 28 in copper, TiN and AuAl₂, and in an earlier test by 38 in VN."}, "notes": ["The spectrum is that of independent particles, without local fields or spin–orbit coupling. The free electrons' damping isn't calculated, but taken as 0.1 eV. The transitions between bands are smeared by 0.1 eV, and their lifetimes, which would smooth peaks and dips, are left out.", "A reflectance is a flat surface's at normal incidence, and the colour is that of its mirror reflection in daylight. They and ε are means over polarisations. The film is free-standing and has that mean ε, and the sunlight is AM1.5G. The sphere is far smaller than the wavelength, and a value for a range is a mean over photon energy.", "r²SCAN puts the filled d bands of Au too high, so any transitions from them begin too low, in a true metal by some tenths of an eV.", "The lowest plasmon is taken as the first energy at which ε₁ rises through zero with an ε₂ under 2, or under 5 if that zero is sharp. The strongest peak of energy loss can lie far higher. Over 8 eV ε₁ often grazes zero, so the plasmon can be many eV wide, and another zero could have counted. Its energy hasn't been tested against measurement."], "structure": {"cell": {"a": 15.561, "b": 3.304, "c": 7.757, "beta": 92.93}, "sites": [["Au", "4i", 0.0961, 0, 0.5295], ["Au", "4i", 0.1566, 0, 0.8868], ["Au", "4i", 0.2576, 0, 0.353], ["Au", "4i", 0.4831, 0, 0.7292], ["Ga", "4i", 0.3332, 0, 0.8511], ["Ge", "2a", 0, 0, 0]], "relaxed_in": "r²SCAN", "starting_structure": "a calculated one from the Alexandria database"}, "values": {"unscreened_plasma_energy_of_free_electrons_eV": 5.49, "least_unscreened_plasma_energy_over_polarisations_eV": 4.88, "polarisation_of_plasmon_and_onset": "in the direction in which the crystal conducts best", "lowest_plasmon_eV": 11.28, "interband_onset_eV": null, "reflectance_percent": {"450 nm": 68, "550 nm": 74, "633 nm": 75, "650 nm": 76}, "permittivity_at_633_nm": {"ε1": -19, "ε2": 20}, "interband_ε2": {"0.5 eV": 126, "0.75 eV": 86, "1 eV": 62, "1.25 eV": 48, "1.5 eV": 35, "2 eV": 19, "3 eV": 8.7, "5 eV": 5.4}, "plasmonic_quality_−ε1/ε2_at_633_nm": 0.99, "colour_CIELAB": {"L*": 89, "a*": -1, "b*": 4, "C*": 4}, "sunlight_absorbed_by_an_opaque_piece_percent": 24, "daylight_through_a_10_nm_film_percent": 22, "width_of_hyperbolic_range_eV": 0.0, "absorption_of_a_small_sphere_in_water_um2_per_um3": {"400 to 700 nm": 15, "700 to 1350 nm": 2.4}, "mean_interband_ε2_from_800_to_2500_nm": 67}, "ground_state": {"method": "r²SCAN", "program": "dft", "energy_above_hull_meV_per_atom": 55, "magnetic_order": "none"}, "notes_on_the_results": {"notes": ["The free electrons' plasma energy is 5.49 eV (6.0 at 44° from c, 5.5 along b and 4.9 at 42° from a). The plasmon is given for light polarised in the direction in which the crystal conducts best. With the transitions between bands, the lowest plasmon lies at 11.28 eV, where that polarisation's ε₁ rises through zero and ε₂, with the free electrons' part, is 1.7.", "For light polarised in the direction in which the crystal conducts best, the ε₂ of the transitions between bands is already over 1 at 0.3 eV, the lowest energy that is looked at, so no onset is given. A clear window, in which it stays under 1 just above the plasmon, is looked for only where the plasmon lies under 5 eV.", "At 633 nm, by axis, ε is −24 + 17i at 26° from a, −21 + 19i along b and −14 + 23i at 23° from c. Depending on the polarisation, the reflectance runs from 69 to 80%, a contrast of 11 points.", "The absorption of a small sphere of it in water has no strong, clear peak between 0.5 and 5 eV, but rises to 90 μm² per μm³ by 5 eV. The sphere's plasmon needs ε₁ near −3.5 and a small ε₂."]}, "run_times": {"this_property": ["r²SCAN single point with independent-particle optics (11 atoms, 320 k-points, 160-point k-mesh for the optics, 157 bands, k·p interpolation between the k-points): 65 s on 16 vCPUs (Intel Xeon)."]}}